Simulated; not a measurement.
{"formula": "CaPdAl2", "space_group": "Pnma", "property": "electric field gradients and quadrupole couplings", "method": {"name": "r²SCAN", "program": "our DFT code", "known_error": "In our tests on 74 crystals, 83 quadrupole couplings of various elements lay typically 10% from the measured ones, and within 25% four times in five, though small ones can be far off."}, "notes": ["The gradients are for atoms at rest. Vzz is the tensor's principal value of largest size. A coupling is the size of eQVzz/h, for the isotope's tabulated quadrupole moment Q (Stone, IAEA, INDC(NDS)-0833, 2021). A site's number counts its element's sites in the structure's order."], "caution": "Some of these results are doubtful; see the notes after them.", "structure": {"cell": {"a": 15.431, "b": 7.254, "c": 5.658}, "sites": [["Ca", "4c", 0.1039, 0.25, 0.227], ["Ca", "4c", 0.367, 0.25, 0.5304], ["Pd", "4c", 0.1889, 0.25, 0.7681], ["Pd", "4c", 0.4284, 0.25, 0.0166], ["Al", "8d", 0.0451, 0.0615, 0.7088], ["Al", "8d", 0.2119, 0.5552, 0.5452]], "relaxed_in": "r²SCAN", "starting_structure": "a calculated one from the Alexandria database"}, "values": {"sites": {"Ca1": {"Vzz_1e21_V_per_m2": -3.34, "asymmetry": 0.84, "isotope": "43Ca", "quadrupole_coupling_size_MHz": 3.3, "highest_NQR_line_MHz": 0.653}, "Ca2": {"Vzz_1e21_V_per_m2": -2.97, "asymmetry": 0.81, "isotope": "43Ca", "quadrupole_coupling_size_MHz": 2.93, "highest_NQR_line_MHz": 0.584}, "Pd1": {"Vzz_1e21_V_per_m2": 4.06, "asymmetry": 0.31, "isotope": "105Pd", "quadrupole_coupling_size_MHz": 64.8, "highest_NQR_line_MHz": 19.1}, "Pd2": {"Vzz_1e21_V_per_m2": 10.0, "asymmetry": 0.02, "isotope": "105Pd", "quadrupole_coupling_size_MHz": 160, "highest_NQR_line_MHz": 47.9}, "Al1": {"Vzz_1e21_V_per_m2": 2.13, "asymmetry": 0.76, "Vzz_axis": "at 70° to its shortest bond (to Pd)", "isotope": "27Al", "quadrupole_coupling_size_MHz": 7.55, "highest_NQR_line_MHz": 2.08}, "Al2": {"Vzz_1e21_V_per_m2": 2.61, "asymmetry": 0.39, "Vzz_axis": "at 85° to its shortest bond (to Pd)", "isotope": "27Al", "quadrupole_coupling_size_MHz": 9.24, "highest_NQR_line_MHz": 2.7}}}, "ground_state": {"method": "r²SCAN", "program": "our DFT code", "energy_above_hull_meV_per_atom": 14, "magnetic_order": "none"}, "notes_on_the_results": {"notes": ["By Löwdin's projections, Al1's p orbital along the axis of Vzz holds 0.77 electrons, and the two across it 0.80 each on average; Al2's p orbital along the axis of Vzz holds 0.73 electrons, and the two across it 0.81 each on average. These counts move charge from anions to cations, so they compare only between sites with like neighbours, and to about 0.03 electron. In our tests an imbalance of under 0.2 electron followed the gradient poorly.", "The gradient at Pd1 and Pd2 is what is left of large parts that cancel. In our repeats of gradients over 0.3 × 10²¹ V/m² that passed our other checks, our DFT code's and VASP's sizes differed by over a quarter at 3 of 36 sites of Pd and 12 of 55 of Pt.", "At Ca1, Ca2, Pd1 and Pd2, a coarser mesh of k-points may change the gradient by up to a quarter, or by 0.04 × 10²¹ V/m² where it is small.", "Where the asymmetry is near 1, Vzz's sign and axis say little.", "The remaining notes are on the crystal's structure and ground state.", "Another structure of this formula, one built by analogy with a form of CaPdIn₂, in space group Cmcm, lies 13 meV per atom below the crystal."]}, "run_times": {"this_property": ["Our DFT code, r²SCAN single point with electric field gradients, 2 runs (32 atoms): 26 s (180 k-points) and 34 s (80 k-points) on 16 vCPUs (Intel Xeon).", "Our DFT code, r²SCAN single point (32 atoms, 168 k-points): 80 s on 16 vCPUs (Intel Xeon).", "Together these used 37 vCPU-minutes."]}}